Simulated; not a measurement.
{"formula": "Y2IrAgGa4", "space_group": "Amm2", "property": "orbital make-up of the electronic states", "method": {"name": "r²SCAN, with Löwdin's projections of the states", "program": "our DFT code", "known_error": "In our tests on 61 crystals, our DFT code and VASP agreed within 0.05 eV on a centre and 1 point on a share nine times in ten, but another choice of orbitals often changes a share by 10 to 60% of itself, and typically moves a centre by 0.1 eV, or by 0.3 for an early metal's d and 0.7 for a metal's p."}, "notes": ["Our DFT code projects the states on free atoms' orbitals, made orthogonal by Löwdin's method, and our own script averages over energy, so counts and shares are approximate.", "A shell's centre is the mean energy of the middle 80% of its filled states, over all its element's atoms, and its marks are the means around their 10% and 90% points. Its count includes its share of the bonds, so a formally empty shell has one too.", "Energies are from the Fermi level, and states are counted down to −12 eV, or −17 for Y 4d, Ga 4s and Ga 4p. A shell may have gaps between its marks, so its centre is a mean and needn't be a level. Weight in a distant band can pull a mark far out, and the centre too.", "Densities of states are of both spins, and are converged to about 5%, except beside narrow peaks and in dips. Those at the Fermi level are averaged over about 0.1 eV, so beside a steep edge they take in its tail.", "The rest of the states lies in shells that aren't named, such as most elements' outer s, or in no orbital, as between the atoms. Most metals' empty p shells aren't projected on, so their neighbours' counts and shares take in part of that weight.", "The d shell of Y is wide enough to take in part of the neighbours' states, so its weight in the filled states and at the Fermi level can be too high.", "These states are calculated without spin–orbit coupling, which would split Ir 5d."], "structure": {"cell": {"a": 6.626, "b": 4.389, "c": 10.216}, "sites": [["Y", "2a", 0, 0, 0], ["Y", "2b", 0.5, 0, 0.1731], ["Ir", "2a", 0, 0, 0.2877], ["Ag", "2b", 0.5, 0, 0.8829], ["Ga", "4c", 0.1915, 0, 0.7134], ["Ga", "4c", 0.3, 0, 0.4568]], "relaxed_in": "r²SCAN", "starting_structure": "a calculated one from the Open Quantum Materials Database"}, "values": {"filled_shells": {"Y 4d": {"electrons_per_atom": 2.1, "centre_eV": -2.52, "lower_mark_eV": -7.0, "upper_mark_eV": -0.3}, "Ir 5d": {"electrons_per_atom": 8.0, "centre_eV": -2.52, "lower_mark_eV": -4.3, "upper_mark_eV": -0.9}, "Ag 4d": {"electrons_per_atom": 9.6, "centre_eV": -5.73, "lower_mark_eV": -6.6, "upper_mark_eV": -4.6}, "Ga 4s": {"electrons_per_atom": 1.1, "centre_eV": -6.78, "lower_mark_eV": -9.2, "upper_mark_eV": -2.4}, "Ga 4p": {"electrons_per_atom": 2.3, "centre_eV": -3.03, "lower_mark_eV": -7.2, "upper_mark_eV": -0.6}}, "states_at_the_fermi_level_per_eV_per_atom": 0.38, "mean_states_per_eV_per_atom_in_ranges_from_the_fermi_level": {"−1.5 to 0 eV": 0.57, "−0.3 to 0 eV": 0.45, "0 to 0.3 eV": 0.32, "0 to 1.5 eV": 0.29}, "shares_at_the_fermi_level_percent": {"Y 4d": 40, "Ga 4p": 34, "Ir 5d": 14, "Ga 4s": 3, "Ag 4d": 2, "the rest": 6}, "states_at_the_fermi_level_per_eV_per_atom_of_its_element": {"Y 4d": 0.61, "Ir 5d": 0.44, "Ag 4d": 0.059, "Ga 4s": 0.024, "Ga 4p": 0.26}}, "ground_state": {"method": "r²SCAN", "program": "our DFT code", "energy_above_hull_meV_per_atom": 42, "magnetic_order": "none"}, "notes_on_the_results": {"notes": ["Within 1.5 eV of the Fermi level the density of states, per eV and atom and averaged over about 0.1 eV, is highest (0.66) at −1.10 eV. Within 1.5 eV of the Fermi level it is lowest (0.20) at +1.35 eV."]}, "run_times": {"this_property": ["Our DFT code, r²SCAN single point with density of states (8 atoms, 486 k-points, 2,560-point k-mesh for the density of states): 49 s on 16 vCPUs (AMD EPYC)."]}}